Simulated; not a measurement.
{"step": "Al(C2H5)(Cp)* → Al(C2H5)* + (Cp)*", "abbreviations": {"Cp": "cyclopentadienyl, C5H5"}, "face": "γ-TiAl(110)", "about": "Part of a network of reactions for the thermal atomic layer deposition of TiAl on itself. The slab was cut from the crystal at rev-vdW-DF2's lattice (a = 2.808, c = 4.064 Å), and is 8.4 Å thick, with its lowest 57% of atoms held and Al outermost. Its indices are those of the usual four-atom cell, whose a is √2 times that one. In rev-vdW-DF2 it had the lowest surface energy, by only 1 to 3%, of 8 endings of 5 low-index faces that aren't polar, each in its smallest cell, at chemical potentials midway between those of the film's equilibria with its two neighbouring solids. In rev-vdW-DF2's tests of this slab with Cl, CO and an adatom, a finer k-mesh than the energies' moved an energy of adsorption by up to 0.02 eV (1.3%), a wider cell (where the site was the same) by 0.02 eV (1.4%), and more held layers by 0.09 eV (6.0%), where the percentages are of those energies' mean size. The film is taken to be this form of the crystal, though it may grow in another, or be amorphous. The clean slab has no moment in rev-vdW-DF2, but r²SCAN+rVV10 has a magnetic state that is 5 meV an atom lower, which isn't used.", "method": "Plane-wave PAW DFT in our DFT code. rev-vdW-DF2 made the structures and vibrations, from starts that learned potentials proposed, and r²SCAN+rVV10, optB88-vdW and RPBE are single points on those structures. optB88-vdW is close kin to rev-vdW-DF2, so their agreement shows little, and RPBE has no dispersion, so it binds large fragments too weakly. A star marks what is adsorbed. Each fragment is alone in its cell on a clean face, where a film that grows is crowded and rough. Energies are electronic, with no zero-point energy unless they say so. The slab is Al48Ti36, with its lowest 48 atoms held, in a cell of 1.37 nm² by 27.5 Å, with a dipole correction. Its k-mesh is 2×2 shifted for structures and 3×3 for energies, which are extrapolated from a Gaussian smearing of 0.2 eV. Each energy had a search for lower electronic states. rev-vdW-DF2's also tested for a magnet, and the other methods have spin only where it found one. Wavenumbers are with the slab held still, so by the reduced mass the stretch of a bond to one of its atoms is too low, by up to about half where that atom is much the lighter. Reactants and products are each at their lowest found, and apart, from runs that aren't among those timed here. Atoms count as bonded within 1.22 times the sum of their covalent radii plus 0.1 Å, and hollows of different stacking aren't told apart.", "search": "The learned potential PET-MAD began 32 scans, and refined the lowest, which it also tried at 24 other places. Another learned potential climbed from 32 copies of the lowest tops. DFT tried 3 of the lowest paths, and a lower one may exist. Moves between sites and conformers are taken to be faster than the step. One calculator jumped between all these structures, which is the likely cause of any warning on its trajectory's energy.", "known_errors": ["Against 15 barriers of small molecules on Ru, Rh, Ir and NiAl, derived from measurements (three are those of functionals that match molecular beams, one of them RPBE), the mean absolute error was 0.41 eV (46% of the mean size) in rev-vdW-DF2, 0.50 (55%) in r²SCAN+rVV10, 0.35 (39%) in optB88-vdW and 0.16 (18%) in RPBE. On average rev-vdW-DF2 put the 7 from the gas 0.56 eV (77%) too low, the 5 splittings on the surface 0.29 eV (31%) too low and the 3 recombinations 0.28 eV (22%) too high. In rev-vdW-DF2, 29 differences between them of over 0.2 eV (0.87 on average) were 58% off, and 86% had the right sign. So rev-vdW-DF2 missed our pass mark (0.2 eV and 25%, with differences under 50% off and 85% right in sign). RPBE met it. Trends between faces are barely tested. No measured case had a halogen, a precursor or a large ligand, or was on Mo or a silicide.", "In all 26 whole reactions that were checked against tabulated enthalpies (of metal halides, carbonyls and RuO₄), all four methods put the way from the gaseous precursor to the film too far uphill, by a mean 1.6 to 1.9 eV a molecule (47% to 57% of the mean size). Their spread doesn't show this error, and how it's shared among the steps is unknown.", "A random 162 steps were searched again on PET-MAD alone, about three times as hard and from another seed. In rev-vdW-DF2 its top was over 0.1 eV lower (about 14% of a typical barrier) in 24, and that much higher in 11. Only 10 of the lower ones were converged saddles that lead to the products, and those were at most 0.5 eV lower.", "As a test of the program alone, VASP made r²SCAN+rVV10 single points on the same structures for 1099 steps of smaller fragments without spin. Its barriers differed from our DFT code's by a mean 0.004 eV (0.6% of their mean size), and by at most 0.03."], "outcome": "In DFT a rough band between a minimum of the reactants and one of the products showed no saddle above both, so the top is the highest minimum on it.", "top_above_the_reactants_eV": {"rev-vdW-DF2": 0.12, "r²SCAN+rVV10": 0.16, "optB88-vdW": 0.09, "RPBE": 0.05, "range": "0.11 eV, 105% of their mean size (0.07 eV without RPBE)"}, "reaction_energy_eV": {"rev-vdW-DF2": -0.21, "r²SCAN+rVV10": -0.17, "optB88-vdW": -0.23, "RPBE": -0.42, "range": "0.25 eV, 97% of their mean size (0.06 eV without RPBE)", "signs": "agree"}, "rates": {"about": "By transition-state theory, at kT/h over the highest in free energy of the top and the two sides, with no tunnelling, diffusion or count of equivalent paths. Where two fragments meet, a constant is per site, and is to be multiplied by both coverages. The adsorbate's atoms vibrate harmonically on a rigid slab, with imaginary modes and those under 50 cm⁻¹ raised to that, which understates the entropy of what is loosely bound.", "°C": [200, 300, 400], "forward": {"rev-vdW-DF2_zero_point_change_to_the_top_eV": -0.01, "rev-vdW-DF2_prefactor_over_the_top_at_300_°C_per_s": "2.7e+13", "log10_rate_constant_per_s": {"rev-vdW-DF2": [12.2, 12.5, 12.7], "r²SCAN+rVV10": [11.7, 12.1, 12.4], "optB88-vdW": [12.5, 12.8, 12.9], "RPBE": [13.0, 13.1, 13.1], "range": [1.3, 1.0, 0.7], "range_without_RPBE": [0.8, 0.7, 0.5]}}, "backward": {"rev-vdW-DF2_zero_point_change_to_the_top_eV": -0.01, "rev-vdW-DF2_prefactor_over_the_top_at_300_°C_per_s": "2.4e+12", "log10_rate_constant_per_s": {"rev-vdW-DF2": [8.9, 9.6, 10.0], "r²SCAN+rVV10": [8.8, 9.5, 10.0], "optB88-vdW": [9.0, 9.6, 10.1], "RPBE": [7.4, 8.3, 8.9], "range": [1.6, 1.3, 1.2], "range_without_RPBE": [0.2, 0.1, 0.1]}}}, "in_rev-vdW-DF2": {"apart": {"Al(C2H5)(Cp)*": "Al to 3 Al and 1 Ti; C to 1 Al (×2)", "Al(C2H5)*": "Al to 4 Al and 1 Ti", "(Cp)*": "C to 1 Al (×2)"}, "along_the_path": {"before": {"eV_against_the_top_on_the_structures_mesh": 0.0, "parting_Al1–C15_Å": 2.32, "bonded": "Al to 4 Al and 1 Ti; C to 1 Al"}, "top": {"eV_against_the_top_on_the_structures_mesh": 0.0, "parting_Al1–C15_Å": 2.32, "bonded": "Al to 4 Al and 1 Ti; C to 1 Al"}, "after": {"eV_against_the_top_on_the_structures_mesh": -0.29, "parting_Al1–C15_Å": 3.57, "bonded": "Al to 4 Al and 2 Ti; C to 1 Al (×3)"}}, "at_the_top": {"bonds_to_the_slab_Å": {"Al1–Ti(s)": [2.67], "Al1–Al(s)": [2.84, 2.89, 2.92, 2.97], "C13–Al(s)": [2.31]}, "own_bonds_Å": {"Al1–C2": 2.02, "C2–C5": 1.53, "C9–C11": 1.41, "C11–C13": 1.43, "Al1–C15": 2.32, "C13–C15": 1.45, "C9–C17": 1.41, "C15–C17": 1.42}, "bader_charge_e": -0.56, "bader_charges_e": {"Al1": 0.95, "C2": -0.64, "C5": 0.02, "C9": -0.04, "C11": -0.12, "C13": -0.36, "C15": -0.35, "C17": -0.08}, "work_function_eV": {"clean": 4.29, "with_it": 4.1}, "d_band_centre_of_the_bonded_atoms_when_clean_eV": 1.13, "largest_move_of_a_slab_atom_Å": 0.25, "wavenumbers_cm-1": "26 45 58 89 100 102 123 153 164 184 200 238 255 278 537 571 583 598 725 740 747 799 821 843 880 887 930 971 986 995 1045 1060 1106 1164 1201 1232 1327 1344 1360 1384 1409 1427 1433 1448 2864 2904 2926 2959 2963 3072 3078 3103 3118 3133", "structure_Å": "Al1 0.00 0.00 1.41; C2 -0.91 1.08 2.86; H3 -1.06 0.43 3.73; H4 -1.94 1.36 2.55; C5 -0.15 2.35 3.26; H6 -0.04 3.04 2.41; H7 0.87 2.12 3.62; H8 -0.66 2.90 4.07; C9 1.00 -3.27 3.07; H10 0.48 -4.22 3.20; C11 2.31 -3.10 2.59; H12 3.03 -3.89 2.39; C13 2.58 -1.70 2.47; H14 3.58 -1.26 2.43; C15 1.41 -1.01 2.96; H16 1.46 0.01 3.36; C17 0.45 -2.00 3.32; H18 -0.54 -1.80 3.73; Ti(s) 0.11 -0.14 -1.25; Al(s) -2.05 -1.52 0.00; Al(s) 2.23 -1.54 0.19; Al(s) -2.09 1.26 -0.05; Al(s) 2.16 1.29 -0.01"}}, "run_times": ["a search for a fragment's poses with the learned potential PET-MAD (102 atoms): 987 s on 16 vCPUs (AMD EPYC).", "a search for a step's saddles with the learned potential PET-MAD (102 atoms): 2,150 s on 16 vCPUs (Intel Xeon).", "rev-vdW-DF2 search for a saddle and its ends in our DFT code, with the learned potential PET-MAD choosing the steps, 2 runs (102 atoms): 486 to 2,065 s each on 16 vCPUs (AMD EPYC, Intel Xeon).", "rev-vdW-DF2 relaxation of a slab in our DFT code (84 atoms): 24 s on 16 vCPUs (AMD EPYC).", "rev-vdW-DF2 single point on a slab in our DFT code, with a search for lower electronic states, 3 runs (84 to 102 atoms): 22 to 521 s each on 16 vCPUs (AMD EPYC).", "r²SCAN+rVV10 single point on a slab in our DFT code, with a search for lower electronic states, 2 runs (84 to 102 atoms): 122 to 203 s each on 16 vCPUs (AMD EPYC).", "optB88-vdW single point on a slab in our DFT code, with a search for lower electronic states, 2 runs (84 to 102 atoms): 37 to 95 s each on 16 vCPUs (AMD EPYC).", "RPBE single point on a slab in our DFT code, with a search for lower electronic states, 2 runs (84 to 102 atoms): 27 to 67 s each on 16 vCPUs (AMD EPYC).", "searches for saddles and their ends with a learned potential, and not DFT (102 atoms): 17 s on one shared H100.", "rev-vdW-DF2 force constants of an adsorbate by finite differences in our DFT code, 3 runs (102 atoms): 582 to 948 s each on 16 vCPUs (AMD EPYC, Intel Xeon)."]}